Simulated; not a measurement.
{"formula": "K2CoO2", "space_group": "P2_1/c", "property": "infrared spectrum", "method": {"name": "r²SCAN+U (U = 2.3 eV on Co), from the harmonic vibrations at Γ and the Born charges, with those charges from Berry phases, and with the electronic permittivity in HSE06", "program": "dft", "known_error": "In our tests of r²SCAN on 200 measured infrared and Raman lines of 41 crystals, half of the frequencies were within 1.6% and nine in ten within 7%, soft ones worst, but no intensity was compared with a measurement; none of those tests was on a magnet."}, "notes": ["In our tests HSE06's electronic permittivity was 5% below the measured one in MnO, and 7 to 25% below PBEsol+U's in four oxides.", "By symmetry, the optical modes are 15Ag + 15Bg, seen in Raman spectra alone; and 14Au + 13Bu, seen in infrared spectra alone.", "Only a few kinds of bond are examined in naming a mode's motion, so it may also stretch others.", "The lines are at their harmonic, transverse frequencies. Stability away from Γ wasn't calculated. Intensities are areas, averaged over directions and for a mole of the formula as it's written. A relative one has the largest as 100, and is null where symmetry forbids the line. Brackets give the direction of the field that is absorbed. Only the main shares of the kinetic energy are given.", "The remaining notes are on the crystal's structure and ground state.", "In our tests on oxides, the gap in r²SCAN with a U missed measured ones by 0.5 eV on average, and was about as often too wide as too narrow.", "r²SCAN+U can choose the wrong magnetic order, or give one to a crystal that really has none."], "caution": "The crystal's structure or ground state is in some doubt; see the notes after the results.", "values": {"infrared_active_lines": 27, "strongest_line_cm-1": 691, "its_intensity_km_per_mol": 447, "total_intensity_km_per_mol": 1507, "highest_polar_longitudinal_frequency_cm-1": 752, "lines": [{"frequency_cm-1": 54, "symmetry": "Au (∥ b)", "relative_intensity": 0, "raman_active": false, "kinetic_energy": "Co 50%, K 35%", "motion": "shifts Co₂O₄ groups"}, {"frequency_cm-1": 71, "symmetry": "Ag", "relative_intensity": null, "raman_active": true, "kinetic_energy": "K 66%, O 26%"}, {"frequency_cm-1": 74, "symmetry": "Au (∥ b)", "relative_intensity": 0, "raman_active": false, "kinetic_energy": "Co 53%, O 24%, K 23%", "motion": "shifts Co₂O₄ groups"}, {"frequency_cm-1": 75, "symmetry": "Bg", "relative_intensity": null, "raman_active": true, "kinetic_energy": "K 83%, O 16%"}, {"frequency_cm-1": 78, "symmetry": "Ag", "relative_intensity": null, "raman_active": true, "kinetic_energy": "K 70%, O 26%"}, {"frequency_cm-1": 90, "symmetry": "Ag", "relative_intensity": null, "raman_active": true, "kinetic_energy": "K 44%, Co 39%, O 17%"}, {"frequency_cm-1": 95, "symmetry": "Au (∥ b)", "relative_intensity": 0, "raman_active": false, "kinetic_energy": "K 81%"}, {"frequency_cm-1": 97, "symmetry": "Bu (⊥ b)", "relative_intensity": 0, "raman_active": false, "kinetic_energy": "K 74%"}, {"frequency_cm-1": 99, "symmetry": "Ag", "relative_intensity": null, "raman_active": true, "kinetic_energy": "K 54%, Co 39%"}, {"frequency_cm-1": 99, "symmetry": "Bg", "relative_intensity": null, "raman_active": true, "kinetic_energy": "Co 61%, K 31%"}, {"frequency_cm-1": 108, "symmetry": "Bg", "relative_intensity": null, "raman_active": true, "kinetic_energy": "K 66%, Co 22%"}, {"frequency_cm-1": 110, "symmetry": "Ag", "relative_intensity": null, "raman_active": true, "kinetic_energy": "K 93%"}, {"frequency_cm-1": 111, "symmetry": "Au (∥ b)", "relative_intensity": 0, "raman_active": false, "kinetic_energy": "K 83%"}, {"frequency_cm-1": 112, "symmetry": "Bu (⊥ b)", "relative_intensity": 0, "raman_active": false, "kinetic_energy": "K 90%"}, {"frequency_cm-1": 121, "symmetry": "Bu (⊥ b)", "relative_intensity": 8, "raman_active": false, "kinetic_energy": "K 54%, Co 34%"}, {"frequency_cm-1": 126, "symmetry": "Bg", "relative_intensity": null, "raman_active": true, "kinetic_energy": "K 92%"}, {"frequency_cm-1": 131, "symmetry": "Bu (⊥ b)", "relative_intensity": 2, "raman_active": false, "kinetic_energy": "Co 55%, K 27%, O 18%", "motion": "shifts Co₂O₄ groups"}, {"frequency_cm-1": 136, "symmetry": "Au (∥ b)", "relative_intensity": 2, "raman_active": false, "kinetic_energy": "K 62%, O 26%"}, {"frequency_cm-1": 141, "symmetry": "Ag", "relative_intensity": null, "raman_active": true, "kinetic_energy": "K 45%, Co 33%, O 22%"}, {"frequency_cm-1": 146, "symmetry": "Bg", "relative_intensity": null, "raman_active": true, "kinetic_energy": "Co 50%, K 43%"}, {"frequency_cm-1": 147, "symmetry": "Bu (⊥ b)", "relative_intensity": 0, "raman_active": false, "kinetic_energy": "K 91%"}, {"frequency_cm-1": 150, "symmetry": "Bu (⊥ b)", "relative_intensity": 22, "raman_active": false, "kinetic_energy": "K 61%, Co 26%"}, {"frequency_cm-1": 151, "symmetry": "Au (∥ b)", "relative_intensity": 6, "raman_active": false, "kinetic_energy": "K 72%, Co 23%"}, {"frequency_cm-1": 152, "symmetry": "Bg", "relative_intensity": null, "raman_active": true, "kinetic_energy": "K 57%, Co 25%, O 18%"}, {"frequency_cm-1": 152, "symmetry": "Ag", "relative_intensity": null, "raman_active": true, "kinetic_energy": "K 82%"}, {"frequency_cm-1": 159, "symmetry": "Bg", "relative_intensity": null, "raman_active": true, "kinetic_energy": "K 84%"}, {"frequency_cm-1": 162, "symmetry": "Bu (⊥ b)", "relative_intensity": 11, "raman_active": false, "kinetic_energy": "K 78%, Co 17%"}, {"frequency_cm-1": 163, "symmetry": "Au (∥ b)", "relative_intensity": 11, "raman_active": false, "kinetic_energy": "K 67%, Co 26%"}, {"frequency_cm-1": 166, "symmetry": "Ag", "relative_intensity": null, "raman_active": true, "kinetic_energy": "K 49%, O 29%, Co 22%"}, {"frequency_cm-1": 170, "symmetry": "Bg", "relative_intensity": null, "raman_active": true, "kinetic_energy": "K 52%, O 29%, Co 19%"}, {"frequency_cm-1": 174, "symmetry": "Ag", "relative_intensity": null, "raman_active": true, "kinetic_energy": "K 55%, O 25%, Co 21%"}, {"frequency_cm-1": 176, "symmetry": "Bg", "relative_intensity": null, "raman_active": true, "kinetic_energy": "K 55%, O 40%"}, {"frequency_cm-1": 183, "symmetry": "Au (∥ b)", "relative_intensity": 0, "raman_active": false, "kinetic_energy": "K 69%, O 23%"}, {"frequency_cm-1": 194, "symmetry": "Au (∥ b)", "relative_intensity": 4, "raman_active": false, "kinetic_energy": "K 50%, O 46%"}, {"frequency_cm-1": 202, "symmetry": "Bu (⊥ b)", "relative_intensity": 2, "raman_active": false, "kinetic_energy": "O 91%", "motion": "bends Co₂O₄ groups"}, {"frequency_cm-1": 207, "symmetry": "Ag", "relative_intensity": null, "raman_active": true, "kinetic_energy": "O 69%, K 18%", "motion": "bends Co₂O₄ groups"}, {"frequency_cm-1": 214, "symmetry": "Bu (⊥ b)", "relative_intensity": 19, "raman_active": false, "kinetic_energy": "O 78%, K 20%", "motion": "bends Co₂O₄ groups"}, {"frequency_cm-1": 222, "symmetry": "Ag", "relative_intensity": null, "raman_active": true, "kinetic_energy": "O 81%, Co 15%", "motion": "bends Co₂O₄ groups"}, {"frequency_cm-1": 225, "symmetry": "Bg", "relative_intensity": null, "raman_active": true, "kinetic_energy": "O 42%, Co 41%, K 17%", "motion": "bends Co₂O₄ groups"}, {"frequency_cm-1": 231, "symmetry": "Ag", "relative_intensity": null, "raman_active": true, "kinetic_energy": "Co 55%, O 26%, K 18%", "motion": "bends Co₂O₄ groups"}, {"frequency_cm-1": 232, "symmetry": "Bg", "relative_intensity": null, "raman_active": true, "kinetic_energy": "O 70%, Co 24%", "motion": "bends Co₂O₄ groups"}, {"frequency_cm-1": 235, "symmetry": "Au (∥ b)", "relative_intensity": 1, "raman_active": false, "kinetic_energy": "O 89%", "motion": "bends Co₂O₄ groups"}, {"frequency_cm-1": 249, "symmetry": "Au (∥ b)", "relative_intensity": 16, "raman_active": false, "kinetic_energy": "O 76%, Co 22%", "motion": "bends Co₂O₄ groups"}, {"frequency_cm-1": 258, "symmetry": "Bg", "relative_intensity": null, "raman_active": true, "kinetic_energy": "O 77%"}, {"frequency_cm-1": 265, "symmetry": "Bu (⊥ b)", "relative_intensity": 10, "raman_active": false, "kinetic_energy": "O 81%, Co 15%", "motion": "bends Co₂O₄ groups"}, {"frequency_cm-1": 376, "symmetry": "Ag", "relative_intensity": null, "raman_active": true, "kinetic_energy": "O 93%", "motion": "stretches Co–O antisymmetrically"}, {"frequency_cm-1": 378, "symmetry": "Bg", "relative_intensity": null, "raman_active": true, "kinetic_energy": "O 93%", "motion": "stretches Co–O antisymmetrically"}, {"frequency_cm-1": 428, "symmetry": "Bu (⊥ b)", "relative_intensity": 54, "raman_active": false, "kinetic_energy": "O 79%, Co 21%", "motion": "stretches Co–O"}, {"frequency_cm-1": 429, "symmetry": "Au (∥ b)", "relative_intensity": 5, "raman_active": false, "kinetic_energy": "O 79%, Co 21%", "motion": "stretches Co–O"}, {"frequency_cm-1": 527, "symmetry": "Au (∥ b)", "relative_intensity": 5, "raman_active": false, "kinetic_energy": "O 86%", "motion": "stretches Co–O"}, {"frequency_cm-1": 533, "symmetry": "Bu (⊥ b)", "relative_intensity": 28, "raman_active": false, "kinetic_energy": "O 87%", "motion": "stretches Co–O"}, {"frequency_cm-1": 570, "symmetry": "Ag", "relative_intensity": null, "raman_active": true, "kinetic_energy": "O 95%", "motion": "stretches Co–O symmetrically"}, {"frequency_cm-1": 575, "symmetry": "Bg", "relative_intensity": null, "raman_active": true, "kinetic_energy": "O 95%", "motion": "stretches Co–O symmetrically"}, {"frequency_cm-1": 672, "symmetry": "Au (∥ b)", "relative_intensity": 27, "raman_active": false, "kinetic_energy": "O 80%, Co 20%", "motion": "stretches Co–O"}, {"frequency_cm-1": 691, "symmetry": "Bu (⊥ b)", "relative_intensity": 100, "raman_active": false, "kinetic_energy": "O 80%, Co 20%", "motion": "stretches Co–O"}, {"frequency_cm-1": 693, "symmetry": "Ag", "relative_intensity": null, "raman_active": true, "kinetic_energy": "O 77%, Co 23%", "motion": "stretches Co–O"}, {"frequency_cm-1": 698, "symmetry": "Bg", "relative_intensity": null, "raman_active": true, "kinetic_energy": "O 77%, Co 23%", "motion": "stretches Co–O"}]}, "structure": {"cell": {"a": 6.532, "b": 9.474, "c": 6.896, "beta": 116.74}, "sites": [["K", "4e", 0.2172, 0.0851, 0.3968], ["K", "4e", 0.2508, 0.7375, 0.6392], ["Co", "4e", 0.3025, 0.0677, 0.9045], ["O", "4e", 0.0447, 0.1518, 0.7253], ["O", "4e", 0.4885, 0.0175, 0.1962]], "relaxed_in": "r²SCAN+U (U = 2.3 eV on Co)", "starting_structure": "a calculated one from the Materials Project"}, "ground_state": {"method": "r²SCAN+U", "program": "dft", "energy_above_hull_meV_per_atom": 7, "magnetic_order": "antiferromagnetic"}, "notes_on_the_results": {"notes": ["The Born charges, as means over directions and each element's atoms, are 1.17 for K, 1.03 for Co and −1.68 for O. A line's dipole needn't follow from the mean Born charges, since their principal values run from −0.41 to 2.39 for Co and from −2.75 to −0.87 for O.", "The remaining notes are on the crystal's structure and ground state.", "The lowest calculated mixture of competing phases rests on the fitted energy of Co, with which that metal's compounds are usually off by 0.1 eV for each of its atoms, and seldom by over 0.3. Alloys and other metal-rich compounds of Co are left out in r²SCAN+U, and one of them might lower the mixture."]}, "run_times": {"this_property": ["r²SCAN+U finite-difference Γ-point phonons with their ground state (20 atoms, 48 k-points, spin-polarised): 31 min on 16 vCPUs (Intel Xeon).", "r²SCAN+U single point with Berry-phase polarisation, 31 runs (20 atoms, 75 k-points, spin-polarised): 20 to 93 s each on 16 vCPUs, summing to 31 min.", "HSE06 single point (20 atoms, 16 k-points, spin-polarised): 6.7 min on 16 vCPUs (Intel Xeon).", "HSE06 DFPT permittivity and Born charges with their ground state (20 atoms, 16 k-points, further k-points of its own for the field's response, spin-polarised): 12 min on 32 vCPUs (Intel Xeon).", "Together these used 25 vCPU-hours."]}}